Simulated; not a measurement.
{"formula": "Zr2FeIr3Si4", "space_group": "P-4m2", "property": "Mössbauer parameters", "of": {"nucleus": "193Ir"}, "method": {"name": "r²SCAN", "program": "dft", "known_error": "These runs use the DFT code's usual PAW data, as the ground state did."}, "notes": ["The hyperfine field rests on the calculated magnetic order, leaves out its orbital and dipolar parts, which can be as large, and isn't given as a value. It has hardly been tested at this nucleus, and may be several times off.", "Spin–orbit coupling is left out, which can move the gradients at and beside Ir. In our tests it moved some heavy elements' by next to nothing, and Bi's in Bi₂Se₃ by over half.", "The gradients are those of the magnetic state, whose order, uneven filling of the orbitals or slight distortion can give a site a gradient or an asymmetry that the structure's symmetry forbids.", "Where the asymmetry is near 1, the signs and Vzz's axis say little.", "A range runs over a site's atoms, which the magnetic state makes differ.", "The remaining notes are on the crystal's structure and ground state.", "r²SCAN puts the magnetic metals Cr, Fe and Co too low in energy beside many of their compounds, so one that has been made can seem unstable, most of all where that element is among its competing phases.", "r²SCAN can give a metal moments that are too large, or that the real one lacks, and can choose the wrong order."], "caution": "Some of these results are doubtful; see the notes after them.", "values": {"sites": {"Ir1": {"isomer_shift_mm_per_s": 0.59, "quadrupole_splitting_mm_per_s": 0.66, "Vzz_1e21_V_per_m2": 4.12, "asymmetry": 0.45, "Vzz_axis": "along c", "contact_hyperfine_field_T": null}, "Ir2": {"isomer_shift_mm_per_s": 1.42, "quadrupole_splitting_mm_per_s": {"from": 0.64, "to": 0.74}, "Vzz_1e21_V_per_m2": 4.14, "asymmetry": {"from": 0.21, "to": 1.0}, "contact_hyperfine_field_T": null}}, "mean_isomer_shift_mm_per_s": 1.14}, "structure": {"cell": {"a": 3.938, "c": 9.944}, "sites": [["Zr", "2g", 0, 0.5, 0.2369], ["Fe", "1a", 0, 0, 0], ["Ir", "1b", 0.5, 0.5, 0], ["Ir", "2g", 0, 0.5, 0.6337], ["Si", "1c", 0.5, 0.5, 0.5], ["Si", "1d", 0, 0, 0.5], ["Si", "2g", 0, 0.5, 0.8677]], "relaxed_in": "r²SCAN", "starting_structure": "a calculated one from the Alexandria database"}, "ground_state": {"method": "r²SCAN", "program": "dft", "energy_above_hull_meV_per_atom": 76, "magnetic_order": "antiferromagnetic"}, "notes_on_the_results": {"notes": ["The parameters are for atoms at rest. Velocities are for the γ ray of 73 keV. The splitting has the sign of eQVzz, for the ground level's tabulated quadrupole moment Q of +751 mb (Stone, IAEA, INDC(NDS)-0833, 2021). A site's number counts its element's sites in the structure's order.", "At Ir1 the calculation gives a contact hyperfine field of zero.", "At Ir2, a coarser mesh of k-points changes the quadrupole splitting by 0.03 mm/s.", "At Ir2 the asymmetry is so near 1 that the quadrupole splitting and Vzz have no sign.", "At Ir2 the calculation gives a contact hyperfine field of size 0.0 to 2.4 T.", "By Löwdin's projections in the DFT code, Ir1's d orbitals hold 8.09 electrons, and dxy + dx²−y² − (dxz + dyz)/2 − dz² is −0.01, with z along the axis of Vzz; Ir2's d orbitals hold 8.18 electrons, and dxy + dx²−y² − (dxz + dyz)/2 − dz² is 0.00, with z along the axis of Vzz. These counts move charge from anions to cations, so they compare only between sites with like neighbours, and to about 0.03 electron. A positive imbalance makes Vzz more positive, but uneven p orbitals, which aren't counted, often outweigh it.", "The isomer shift is against Ir metal, from the density at the nucleus by a straight line that is fitted to the measured shifts of 7 sites. So few sites make the known error itself unsure, and five of them are complex ions, which we calculated in salts of our own choice.", "The remaining notes are on the crystal's structure and ground state.", "In its magnetic order, a distortion shifts atoms by up to 0.01 Å, which is averaged out in the structure that is given."]}, "run_times": {"this_property": ["r²SCAN single point with electric field gradients (20 atoms, 650 k-points, spin-polarised): 3.4 min on 16 vCPUs (Intel Xeon).", "r²SCAN single point with electric field gradients on a coarser k-mesh as a check (20 atoms, 280 k-points, spin-polarised): 3.6 min on 16 vCPUs (Intel Xeon).", "r²SCAN single point (20 atoms, 280 k-points, spin-polarised): 3.1 min on 16 vCPUs (Intel Xeon).", "Together these used 2.7 vCPU-hours."]}}